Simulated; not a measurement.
{"material": "CoAl on InAlP₂(001)", "family": "semiconductors under one contact", "design": {"semiconductor": "InAlP2", "face": "(001)", "contact": "CoAl"}, "name": "CoAl on InAlP₂(001)", "semiconductor": "InAlP2", "semiconductor_face": "(001)", "contact": "CoAl", "contact_structure": "CsCl type", "contact_space_group": "Pm-3m", "spin": "none, so any magnetic order is left out", "terminating_element": null, "segregated_element": null, "method": "Periodic cells of alternating semiconductor and contact, each with two interfaces and its own orientation of the contact, which takes the strain. The learned potential PET-MAD chose each cell's endings and arrangement. Our DFT code then relaxed all but the semiconductor's middle in r²SCAN (PAW, 480 eV). A barrier joins r²SCAN's Fermi level to the bulk's HSE06 band edges through the electrostatic potential in that middle, with spin–orbit coupling in the valence edge. It and the interface energy are means of the cell's two interfaces. The interface energy is against the bulk semiconductor and the strained contact, whose strain energy is the learned potential's, at the chemical potentials given, which are in the middle of any range that is left free, and against the pure element for any added atoms. That with no reservoir has each cell at the potentials that favour it least, of those that the two crystals allow with the difference between the two mixed elements held as given. A relaxation has settled once its forces are under 0.12 eV/Å and the next step promises under 0.03 eV, or once they are under 0.35 eV/Å and two steps have gained under 0.03 eV.", "check_against_measurements": {"summary": "The calculated electron barriers were compared with 84 published values, for cleanly laid metals and a few silicides on 16 semiconductors, and their difference between two semiconductors under one contact was 0.42 eV off (root mean square), or 0.38 eV without two partly finished cases. Diamond, SiC, GaN and ZnO were then set aside, as their barriers had been 0.6 to 1.2 eV off in separate checks of changing the contact, and on the other eleven it was 0.30 eV off, against 0.58 eV for predicting none, with barriers that were 0.16 eV too low on average, and nearly 0.4 eV on ZnS, ZnTe and CdTe. The difference between two contacts on one III–V crystal was worse than predicting none, and so was that between two nitrides or other such compounds on Si or Ge. On Ge, counting a later comparison, six of the seven contacts that were calculated under 0.35 eV measure 0.49 to 0.60. The ordered alloys, InAs, GaSb, AlSb, AlP, BP, BAs, BeTe, CdSe, the polar faces of CdS, compound contacts on any of these but Si and Ge, hole barriers, interface energies and the effect of changing the face are unchecked.", "properties": {"electron barrier": {"bar": "missed, with an error in a change of 0.42 eV, against a bar of 0.40 and 1.50 for predicting no change, once two partly finished cases are counted", "least_change_taken_as_resolved": "0.45 eV"}}, "failed": {"a barrier's change between two contacts on one III–V crystal": "an error in a change of 0.22 eV, against a bar of 0.40 and 0.17 for predicting no change", "a barrier's change between two nitrides or other such compounds on Si or Ge": "an error in a change of 0.36 eV, against a bar of 0.40 and 0.26 for predicting no change"}}, "notes": ["with one cell, the barrier is that of the arrangement found, and another search could give a different one", "every interface is clean and at 0 K; the search lets the outer 3 to 4 Å of each crystal mix, which for a reactive metal can take up most or all of the contact, as that may be only 11 Å thick", "the search is short and can miss the lowest arrangement, and the barriers have no image lowering or band bending", "the k-mesh is shifted to leave out the zone's centre, so states at a band's very edge aren't sampled; a negative barrier means that the Fermi level lies in the band, and its size is rough", "VASP supplied the band edges' small steps from the k-mesh to the true extrema, and the spin–orbit shift", "the two mixed elements' chemical potentials differ as the energies of formation of InP and AlP do, or as nearly as the contact allows", "InAlP₂ is an ordered crystal, which stands for the alloy with equal parts"], "caution": "Some of these results are doubtful; see the notes after them.", "electron_barrier_eV": 0.9, "hole_barrier_eV": 1.33, "hse06_band_gap_eV": 2.23, "interface_energy_J_per_m2": 1.11, "interface_energy_with_no_reservoir_J_per_m2": 1.37, "values_are": "means over the cells", "cells_without_a_result": 0, "barrier_standard_error_eV": 0.18, "barrier_standard_error_is": "from the difference between a cell's two interfaces", "chemical_potentials_against_the_elements_eV": {"In": -0.17, "Al": -0.91, "P": -0.55, "Co": -0.17}, "cells": [{"contact_face": "(100)", "contact_strains_percent": [0.4, 0.4], "area_angstrom2": 64.4, "formula": "Al48Co40In16P36", "electron_barrier_eV": 0.9, "hole_barrier_eV": 1.33, "interface_energy_J_per_m2": 1.11, "rough_electron_barriers_at_the_semiconductors_upper_and_lower_faces_from_the_field_in_its_middle_eV": [1.08, 0.73], "k_mesh": [4, 4, 1], "largest_force_eV_per_angstrom": 0.023, "relaxation_settled": true, "thickest_mixed_layer_angstrom": 0.0, "contact_atoms": 72, "contact_atoms_over_3.6_angstrom_from_the_semiconductors": 48, "structure_from_the_learned_potential": {"lattice_angstrom": [[8.024, 0.0, 0.0], [0.0, 8.024, 0.0], [0.012, -0.023, 36.546]], "species": ["Co", "Co", "Co", "Co", "Co", "Co", "Co", "Co", "Al", "Al", "Al", "Al", "Al", "Al", "Al", "Al", "Co", "Co", "Co", "Co", "Co", "Co", "Co", "Co", "P", "P", "P", "P", "In", "In", "In", "In", "P", "P", "P", "P", "Al", "Al", "Al", "Al", "P", "P", "P", "P", "In", "In", "In", "In", "P", "P", "P", "P", "Al", "Al", "Al", "Al", "P", "P", "P", "P", "In", "In", "In", "In", "P", "P", "P", "P", "Al", "Al", "Al", "Al", "P", "P", "P", "P", "In", "In", "In", "In", "P", "P", "P", "P", "Al", "Al", "Al", "Al", "P", "P", "P", "P", "Co", "Co", "Co", "Co", "Co", "Co", "Co", "Co", "Al", "Al", "Al", "Al", "Al", "Al", "Al", "Al", "Co", "Co", "Co", "Co", "Co", "Co", "Co", "Co", "Al", "Al", "Al", "Al", "Al", "Al", "Al", "Al", "Co", "Co", "Co", "Co", "Co", "Co", "Co", "Co", "Al", "Al", "Al", "Al", "Al", "Al", "Al", "Al"], "cartesian_positions_angstrom": [[8.009, 4.016, -15.462], [3.997, 0.004, -15.462], [3.997, 4.016, -15.462], [8.009, 0.004, -15.462], [1.992, 6.022, -15.454], [1.992, 2.01, -15.454], [6.003, 2.01, -15.454], [6.003, 6.022, -15.454], [6.002, 0.004, -14.085], [6.002, 4.016, -14.085], [1.99, 0.004, -14.085], [1.99, 4.016, -14.085], [3.997, 2.01, -13.981], [3.997, 6.022, -13.981], [8.009, 2.01, -13.981], [8.009, 6.022, -13.981], [3.998, 0.005, -12.581], [3.998, 4.017, -12.581], [8.01, 4.017, -12.581], [8.01, 0.005, -12.581], [6.004, 6.021, -12.531], [6.004, 2.009, -12.531], [1.992, 2.009, -12.531], [1.992, 6.021, -12.531], [6.0, 0.004, -11.537], [6.0, 4.016, -11.537], [1.989, 4.016, -11.537], [1.989, 0.004, -11.537], [6.026, 6.025, -9.827], [2.015, 6.025, -9.827], [6.026, 2.013, -9.827], [2.015, 2.013, -9.827], [4.019, 6.025, -8.294], [4.019, 2.013, -8.294], [0.007, 6.025, -8.294], [0.007, 2.013, -8.294], [8.027, 8.031, -6.993], [4.016, 8.031, -6.993], [4.016, 4.019, -6.993], [0.004, 4.019, -6.993], [6.022, 0.0, -5.706], [6.022, 4.012, -5.706], [2.01, 0.0, -5.706], [2.01, 4.012, -5.706], [6.018, 6.018, -4.14], [6.018, 2.006, -4.14], [2.006, 6.018, -4.14], [2.006, 2.006, -4.14], [0.0, 6.018, -2.588], [0.0, 2.006, -2.588], [4.012, 6.018, -2.588], [4.012, 2.006, -2.588], [0.0, 0.0, -1.294], [8.024, 4.012, -1.294], [4.012, 8.024, -1.294], [4.012, 4.012, -1.294], [6.018, 0.0, 0.0], [6.018, 4.012, 0.0], [2.006, 0.0, 0.0], [2.006, 4.012, 0.0], [6.018, 6.018, 1.552], [6.018, 2.006, 1.552], [2.006, 6.018, 1.552], [2.006, 2.006, 1.552], [0.0, 6.018, 3.104], [0.0, 2.006, 3.104], [4.012, 6.018, 3.104], [4.012, 2.006, 3.104], [0.0, 0.0, 4.398], [8.024, 4.012, 4.398], [4.012, 8.024, 4.398], [4.012, 4.012, 4.398], [6.018, -0.006, 5.696], [6.018, 4.006, 5.696], [2.006, -0.006, 5.696], [2.006, 4.006, 5.696], [6.014, 6.012, 7.248], [6.014, 2.001, 7.248], [2.003, 6.012, 7.248], [2.003, 2.001, 7.248], [4.009, 1.991, 8.797], [8.021, 6.003, 8.797], [8.021, 1.991, 8.797], [4.009, 6.003, 8.797], [8.023, 8.009, 10.081], [4.011, 3.997, 10.081], [8.023, 3.997, 10.081], [4.011, 8.009, 10.081], [2.003, 8.002, 11.5], [6.015, 8.002, 11.5], [6.015, 3.99, 11.5], [2.003, 3.99, 11.5], [8.02, 8.004, 12.542], [4.008, 3.992, 12.542], [8.02, 3.992, 12.542], [4.008, 8.004, 12.542], [6.014, 5.997, 12.578], [2.002, 5.997, 12.578], [2.002, 1.985, 12.578], [6.014, 1.985, 12.578], [4.008, 1.986, 13.978], [4.008, 5.998, 13.978], [8.02, 5.998, 13.978], [8.02, 1.986, 13.978], [2.002, 3.992, 14.078], [2.002, 8.004, 14.078], [6.014, 8.004, 14.078], [6.014, 3.992, 14.078], [8.021, 3.992, 15.455], [4.009, 3.992, 15.455], [4.009, 8.004, 15.455], [8.021, 8.004, 15.455], [6.015, 5.998, 15.463], [2.003, 1.986, 15.463], [2.003, 5.998, 15.463], [6.015, 1.986, 15.463], [6.014, 8.004, 16.866], [4.009, 5.999, 16.856], [6.014, 3.993, 16.866], [4.009, 1.987, 16.856], [2.002, 8.004, 16.866], [8.021, 5.999, 16.856], [2.002, 3.993, 16.866], [8.021, 1.987, 16.856], [4.009, 8.004, 18.272], [2.003, 5.999, 18.275], [4.009, 3.993, 18.272], [2.003, 1.987, 18.275], [8.021, 8.004, 18.272], [6.015, 5.999, 18.275], [8.021, 3.993, 18.272], [6.015, 1.987, 18.275], [6.014, 8.005, 19.677], [4.009, 5.999, 19.687], [6.014, 3.993, 19.677], [4.009, 1.987, 19.687], [2.002, 8.005, 19.677], [8.02, 5.999, 19.687], [2.002, 3.993, 19.677], [8.02, 1.987, 19.687]]}, "structure_relaxed_in_r2scan": {"lattice_angstrom": [[8.024, 0.0, 0.0], [0.0, 8.024, 0.0], [0.012, -0.022, 36.564]], "species": ["Co", "Co", "Co", "Co", "Co", "Co", "Co", "Co", "Al", "Al", "Al", "Al", "Al", "Al", "Al", "Al", "Co", "Co", "Co", "Co", "Co", "Co", "Co", "Co", "P", "P", "P", "P", "In", "In", "In", "In", "P", "P", "P", "P", "Al", "Al", "Al", "Al", "P", "P", "P", "P", "In", "In", "In", "In", "P", "P", "P", "P", "Al", "Al", "Al", "Al", "P", "P", "P", "P", "In", "In", "In", "In", "P", "P", "P", "P", "Al", "Al", "Al", "Al", "P", "P", "P", "P", "In", "In", "In", "In", "P", "P", "P", "P", "Al", "Al", "Al", "Al", "P", "P", "P", "P", "Co", "Co", "Co", "Co", "Co", "Co", "Co", "Co", "Al", "Al", "Al", "Al", "Al", "Al", "Al", "Al", "Co", "Co", "Co", "Co", "Co", "Co", "Co", "Co", "Al", "Al", "Al", "Al", "Al", "Al", "Al", "Al", "Co", "Co", "Co", "Co", "Co", "Co", "Co", "Co", "Al", "Al", "Al", "Al", "Al", "Al", "Al", "Al"], "cartesian_positions_angstrom": [[8.009, 4.015, -15.464], [3.998, 0.004, -15.464], [3.998, 4.015, -15.464], [8.009, 0.004, -15.464], [1.992, 6.021, -15.459], [1.992, 2.01, -15.459], [6.004, 2.01, -15.459], [6.004, 6.021, -15.459], [6.004, 0.003, -14.078], [6.004, 4.015, -14.078], [1.992, 0.003, -14.078], [1.992, 4.015, -14.078], [3.998, 2.01, -13.974], [3.998, 6.021, -13.974], [8.01, 2.01, -13.974], [8.01, 6.021, -13.974], [3.998, 0.004, -12.567], [3.998, 4.016, -12.567], [8.01, 4.016, -12.567], [8.01, 0.004, -12.567], [6.004, 6.021, -12.53], [6.004, 2.009, -12.53], [1.992, 2.009, -12.53], [1.992, 6.021, -12.53], [6.002, 0.003, -11.521], [6.002, 4.015, -11.521], [1.99, 4.015, -11.521], [1.99, 0.003, -11.521], [6.02, 6.022, -9.842], [2.008, 6.022, -9.842], [6.02, 2.01, -9.842], [2.008, 2.01, -9.842], [4.013, 6.019, -8.305], [4.013, 2.007, -8.305], [0.002, 6.019, -8.305], [0.002, 2.007, -8.305], [8.024, 8.025, -7.001], [4.012, 8.025, -7.001], [4.012, 4.013, -7.001], [0.001, 4.013, -7.001], [6.018, 0.001, -5.698], [6.018, 4.012, -5.698], [2.006, 0.001, -5.698], [2.006, 4.012, -5.698], [6.018, 6.018, -4.14], [6.018, 2.006, -4.14], [2.006, 6.018, -4.14], [2.006, 2.006, -4.14], [0.0, 6.018, -2.588], [0.0, 2.006, -2.588], [4.012, 6.018, -2.588], [4.012, 2.006, -2.588], [0.0, 0.0, -1.294], [8.024, 4.012, -1.294], [4.012, 8.024, -1.294], [4.012, 4.012, -1.294], [6.018, 0.0, 0.0], [6.018, 4.012, 0.0], [2.006, 0.0, 0.0], [2.006, 4.012, 0.0], [6.018, 6.018, 1.552], [6.018, 2.006, 1.552], [2.006, 6.018, 1.552], [2.006, 2.006, 1.552], [0.0, 6.018, 3.104], [0.0, 2.006, 3.104], [4.012, 6.018, 3.104], [4.012, 2.006, 3.104], [0.0, 0.0, 4.398], [8.024, 4.012, 4.398], [4.012, 8.024, 4.398], [4.012, 4.012, 4.398], [6.017, -0.005, 5.697], [6.017, 4.007, 5.697], [2.006, -0.005, 5.697], [2.006, 4.007, 5.697], [6.016, 6.012, 7.254], [6.016, 2.001, 7.254], [2.004, 6.012, 7.254], [2.004, 2.001, 7.254], [4.01, 1.996, 8.806], [8.022, 6.008, 8.806], [8.022, 1.996, 8.806], [4.01, 6.008, 8.806], [8.022, 8.013, 10.089], [4.011, 4.001, 10.089], [8.022, 4.001, 10.089], [4.011, 8.013, 10.089], [2.004, 8.006, 11.487], [6.016, 8.006, 11.487], [6.016, 3.994, 11.487], [2.004, 3.994, 11.487], [8.021, 8.006, 12.548], [4.01, 3.995, 12.548], [8.021, 3.995, 12.548], [4.01, 8.006, 12.548], [6.015, 6.0, 12.565], [2.004, 6.0, 12.565], [2.004, 1.988, 12.565], [6.015, 1.988, 12.565], [4.009, 1.988, 13.971], [4.009, 6.0, 13.971], [8.021, 6.0, 13.971], [8.021, 1.988, 13.971], [2.003, 3.994, 14.063], [2.003, 8.006, 14.063], [6.015, 8.006, 14.063], [6.015, 3.994, 14.063], [8.021, 3.994, 15.45], [4.009, 3.994, 15.45], [4.009, 8.006, 15.45], [8.021, 8.006, 15.45], [6.015, 6.0, 15.458], [2.004, 1.988, 15.458], [2.004, 6.0, 15.458], [6.015, 1.988, 15.458], [6.015, 8.005, 16.863], [4.009, 6.0, 16.851], [6.015, 3.994, 16.863], [4.009, 1.988, 16.851], [2.003, 8.005, 16.863], [8.021, 6.0, 16.851], [2.003, 3.994, 16.863], [8.021, 1.988, 16.851], [4.009, 8.005, 18.277], [2.003, 5.999, 18.274], [4.009, 3.994, 18.277], [2.003, 1.988, 18.274], [8.021, 8.005, 18.277], [6.015, 5.999, 18.274], [8.021, 3.994, 18.277], [6.015, 1.988, 18.274], [6.015, 8.005, 19.691], [4.009, 5.999, 19.703], [6.015, 3.994, 19.691], [4.009, 1.988, 19.703], [2.003, 8.005, 19.691], [8.021, 5.999, 19.703], [2.003, 3.994, 19.691], [8.021, 1.988, 19.703]]}}], "notes_on_the_results": {"notes": ["the search could add or remove atoms at the chemical potentials given, as if from a reservoir, and the interface energy includes what that gained; had the two crystals been their only source, with pure elements left over or the alloy's proportions shifted, the same cells would give 1.37 J/m², or less if those elements reacted in turn", "along (001) this ordered alloy is a stack of pure planes, and the search tried only three of each face's four endings, so which parent compound's layer meets the contact, and a surplus of up to a plane, may come from that limit or from only a slight preference"]}, "run_times": ["structure search with the learned potential PET-MAD, 5 runs (140 to 175 atoms): 555 to 1,397 s each on 16 vCPUs (AMD EPYC, Intel Xeon).", "r²SCAN relaxation in our DFT code (140 atoms): 94 s on 16 vCPUs (AMD EPYC).", "r²SCAN single point in our DFT code (140 atoms): 615 s on 16 vCPUs (AMD EPYC)."]}